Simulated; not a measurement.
{"formula": "Rb2AuF5", "space_group": "P4/mmm", "property": "refractive index and optical absorption", "method": {"name": "r²SCAN by independent particles, moved to HSE06's gap, without excitons, local fields, phonons or spin–orbit coupling", "program": "dft", "known_error": "In our tests on 54 crystals with direct gaps over 1.2 eV, it missed the refractive index measured below the gap by 3% on average, while Abbe numbers were about a quarter too high, and absorption near the edge was often only half the measured."}, "notes": ["The onsets share the error of HSE06's gap. In our one test on a compound with trivalent Cu, Ag or Au, the mixed-valent AgO, HSE06's gap was a few tenths of an eV narrower than the measured one, though it often overstates other metals' gaps between d levels."], "caution": "Some of these results are doubtful; see the notes after them.", "values": {"refractive_index_at_long_wavelengths": 1.51, "electronic_permittivity": 2.28, "refractive_index_at_589_nm": 1.53, "refractive_index_at_589_nm_by_polarisation": {"across c": 1.57, "along c": 1.45}, "birefringence_at_long_wavelengths": 0.108, "birefringence_at_589_nm": 0.119, "abbe_number": null, "onset_of_direct_absorption_at_1_per_μm_eV": 5.21, "onset_above_band_gap_eV": 3.05, "onset_of_direct_absorption_at_10_per_μm_eV": 6.43, "direct_absorption_at_589_nm_per_μm": 0, "efficiency_of_an_ideal_solar_cell_0.5_μm_thick_by_direct_absorption_percent": 0.3}, "structure": {"cell": {"a": 5.779, "c": 4.911}, "sites": [["Rb", "2e", 0, 0.5, 0.5], ["Au", "1a", 0, 0, 0], ["F", "1b", 0, 0, 0.5], ["F", "4j", 0.2394, 0.2394, 0]], "relaxed_in": "r²SCAN", "starting_structure": "a guess, made by putting other elements into a known structure and scaling its cell"}, "ground_state": {"method": "r²SCAN", "program": "dft", "energy_above_hull_meV_per_atom": 86, "magnetic_order": "none"}, "notes_on_the_results": {"notes": ["Every transition is moved up by 1.50 eV, which makes the least direct gap 2.15 eV, as in HSE06. That is also its band gap.", "The transition across r²SCAN's least direct gap, at A, is forbidden or nearly so: its Kane energy 2|p|²/m is under 0.01 eV. No transition at that point up to 3.0 eV higher has a mean Kane energy of 1 eV.", "Direct absorption that is under 1 per μm, but can still matter in a thick piece, begins at the least direct gap of 2.15 eV.", "Some polarisation reaches 1 per μm at 5.20 eV, but from 5.42 to 6.06 eV none does, and only at 6.12 eV do they all. By axis, it is first reached at 5.20 eV across c and 6.07 eV along c. In between, the strongest absorption falls back to 0.00 per μm, at 5.60 eV.", "Up to 9 eV, the mean ε₂, smoothed by 0.1 eV, has peaks of 1.4 at 6.6 eV, 4.9 at 7.4 eV and 0.48 at 8.7 eV.", "The mean index rises by 0.0112 from 656 to 486 nm, for an Abbe number of 47.1, which doesn't count, since the crystal absorbs at or near those wavelengths.", "Sunlight (AM1.5G) offers 11.5 mA/cm² above the band gap of 2.15 eV, of which a film 500 nm thick on a mirror, with no reflection at its front, absorbs 0.2. With only the radiative loss of a perfect absorber with that gap, a film's efficiency would be 0.3%. That is as uncertain as the absorption near the edge.", "The shift exceeds the gap that it corrects, so the strength of the absorption near the edge is uncertain. If p, d or f levels of Au form a band edge, spin–orbit coupling mixes them, which can brighten a weak or forbidden transition, though not one that parity forbids, and can shrink the spread between polarisations.", "Spin–orbit coupling, which is left out, widens the least direct gap by 0.06 eV, and may move the onsets by as much.", "A weaker band lies below the main absorption, and the onset at 1 per μm may be either's.", "In hindsight, the test on AgO probably shows no error of HSE06's.", "The remaining notes are on the crystal's structure and ground state.", "The crystal's relaxation moved far from the starting structure.", "In our tests on compounds of Rh, Ir, Pd, Pt or Au with oxygen or a halogen, so narrow a gap in r²SCAN was typically 45 to 65% narrower than HSE06's, which may itself be too wide."]}, "run_times": {"this_property": ["HSE06 single point with band energies (8 atoms, 108 k-points, bands at 3 k-points): 15 s on 16 vCPUs (Intel Xeon).", "r²SCAN single point with independent-particle optics (8 atoms, 180 k-points, 45-point k-mesh for the optics, 68 bands, k·p interpolation between the k-points): 30 s on 4 vCPUs (Intel Xeon).", "r²SCAN single point with independent-particle optics (8 atoms, 180 k-points, 1 k-point for the optics, 12 empty bands): 13 s on 4 vCPUs (Intel Xeon).", "Together these used 6.9 vCPU-minutes."]}}